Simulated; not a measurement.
{"formula": "CaTiO3", "space_group": "P2_1/c", "property": "spin–orbit splittings at the band edges", "method": {"name": "r²SCAN with spin–orbit coupling", "program": "dft", "known_error": "In our tests on 11 semiconductors with no atom heavier than tellurium, r²SCAN's split-off energies were typically 5% under the measured ones (in Carrier and Wei, arXiv:cond-mat/0403409), while its gaps are usually too narrow, and its spin splittings have had only one test against measurement (Sakano et al., arXiv:1205.3005)."}, "notes": ["The bands, and so the gap, were made self-consistent with spin–orbit coupling, with no atom moved.", "The crystal has an inversion, which with time reversal keeps every level twofold, so no band's spins are split.", "Coordinates of k are in the reciprocal axes of the conventional cell.", "The remaining notes are on the crystal's structure and ground state.", "In a wide-gap oxide of Ti, V, Nb, Ta, Mo or W, the gap in r²SCAN is typically 0 to 15% below the measured edge of absorption, by our tests."], "values": {"r²SCAN_gap_without_the_coupling_eV": 4.07, "r²SCAN_gap_with_the_coupling_eV": 4.07, "valence_top_at": "near k = (0.21, 0, −0.46)", "conduction_bottom_at": "near k = (0.02, 0, 0.33)", "valence_spin_splitting_meV": 0, "valence_spin_splitting_coefficient_α_eV_Å": 0, "conduction_spin_splitting_meV": 0, "conduction_spin_splitting_coefficient_α_eV_Å": 0}, "measured": ["Measured on CaTiO3 (Pnma): band gap 3.4 eV (n-type).", "Measured on CaTiO3 (orthorhombic, Pnma): band gap 3.6 eV.", "Measured on CaTiO3 (perovskite, Pnma): band gap 3.5 eV (approximate)."], "structure": {"cell": {"a": 6.336, "b": 6.02, "c": 7.877, "beta": 121.11}, "sites": [["Ca", "4e", 0.0985, 0.0967, 0.3451], ["Ti", "4e", 0.4033, 0.6272, 0.6082], ["O", "4e", 0.1033, 0.7375, 0.9935], ["O", "4e", 0.2871, 0.0679, 0.89], ["O", "4e", 0.443, 0.0525, 0.305]], "relaxed_in": "r²SCAN", "starting_structure": "a calculated one from the Open Quantum Materials Database"}, "ground_state": {"method": "r²SCAN", "program": "dft", "energy_above_hull_meV_per_atom": 93, "magnetic_order": "none"}, "notes_on_the_results": {"notes": ["Without the coupling, neither edge is a threefold level that lies clear of the other bands, so no split-off energy is given.", "The remaining notes are on the crystal's structure and ground state.", "The crystal lies 93 meV per atom above another structure of this formula, a measured one (COD 1567488) in space group Pnma."]}, "run_times": {"this_property": ["r²SCAN+SOC single point with band energies (20 atoms, 36 k-points, with a search for the band edges over many further k-points): 21 s on 16 vCPUs (AMD EPYC)."]}}